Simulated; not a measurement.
{"formula": "Zr2AlSi", "space_group": "Pmmn", "property": "relaxed structure and formation energy", "method": {"name": "r²SCAN", "program": "dft", "known_error": "On alloys and other crystals with few anions or none in our tests, it missed measured formation enthalpies by 0.05 eV per atom and volumes by 1.5% on average. Its competing phases and elements may have used any of our builds. Put on one zero, their energies agreed within 0.13 meV per atom in nine of ten, but about one magnetic run in fifty ended in another state."}, "notes": ["A learned potential took the relaxation's first steps, and DFT finished it. No distortion of lower symmetry was looked for, except any that an order of spins or orbitals brings, so the crystal may be unstable against one.", "The hull is built from a list of measured and predicted phases of these elements, in the same method. Most of those were relaxed by a learned potential and then loosely by DFT, which in a few left the potential's cell as it was.", "In our tests the cohesive energies of 22 transition metals missed by 0.4 eV per atom on average, and a compound carries its elements' errors in proportion.", "The states at the Fermi level are averaged over about 0.1 eV.", "A label such as Zr1 counts that element's sites, in the structure's order.", "The formation energy is relative to ω-Zr (lower in r²SCAN than its usual form), fcc Al and diamond Si."], "values": {"formation_energy_eV_per_atom": -0.781, "energy_above_hull_meV_per_atom": 27, "cohesive_energy_eV_per_atom": 5.69, "band_gap_eV": 0.0, "states_at_fermi_level_per_eV_per_atom": 0.48, "unenhanced_sommerfeld_coefficient_mJ_per_K2_per_mol_of_atoms": 1.12, "density_g_per_cm3": 5.25, "volume_Å3_per_atom": 18.78, "magnetic_order": "none", "dimensions_of_bonding": 3, "is_polar": false, "nearest_neighbours_Å": {"Al–Si": 2.5, "Zr–Si": 2.78, "Zr–Al": 2.79}, "neighbours": {"Zr1": "5 Al (4 at 2.79 and 1 at 2.86 Å), 2 Si at 2.95 Å and 6 Zr (4 at 3.50 and 2 at 3.52 Å)", "Zr2": "5 Si (1 at 2.78 and 4 at 2.81 Å), 2 Al at 2.99 Å and 6 Zr (4 at 3.42 and 2 at 3.52 Å)", "Al": "2 Si at 2.50 Å (101° apart) and 7 Zr (4 at 2.79, 1 at 2.86 and 2 at 2.99 Å)", "Si": "2 Al at 2.50 Å (101° apart) and 7 Zr (1 at 2.78, 4 at 2.81 and 2 at 2.95 Å)"}, "shortest_distances_of_other_pairs_Å": {"Al–Al": 3.84, "Si–Si": 3.84}, "lowest_mixture_of_other_formulas": [{"formula": "Zr3Si2", "space_group": "P4/mbm", "share_of_atoms": 0.625, "formation_energy_eV_per_atom": -0.928, "structure_is_from": "the Materials Project"}, {"formula": "ZrAl2", "space_group": "P6_3/mmc", "share_of_atoms": 0.375, "formation_energy_eV_per_atom": -0.607, "structure_is_from": "the Materials Project"}], "energy_above_that_mixture_meV_per_atom": 27}, "structure": {"origin_choice": 2, "cell": {"a": 3.838, "b": 3.846, "c": 10.181}, "sites": [["Zr", "2a", 0.25, 0.25, 0.1083], ["Zr", "2b", 0.25, 0.75, 0.3977], ["Al", "2a", 0.25, 0.25, 0.8274], ["Si", "2b", 0.25, 0.75, 0.671]], "relaxed_in": "r²SCAN", "before_relaxation": {"source": "a calculated one from the Alexandria database", "space_group": "Pmmn", "origin_choice": 2, "cell": {"a": 3.824, "b": 3.865, "c": 10.214}, "sites": [["Zr", "2a", 0.25, 0.25, 0.1073], ["Zr", "2b", 0.25, 0.75, 0.3988], ["Al", "2a", 0.25, 0.25, 0.8277], ["Si", "2b", 0.25, 0.75, 0.6713]]}}, "notes_on_the_results": {"notes": ["Another structure of this formula, one from the Materials Project in space group Amm2, lies 2 meV per atom below the crystal, which counts as a tie, and has nearly the same volume.", "No lower state came from starting with parallel spins."]}, "run_times": {"relaxation_and_ground_state": ["The learned potential PET-MAD, first guess at the structure, which DFT may not use (8 atoms): 10 s on 4 vCPUs (Intel Xeon).", "r²SCAN single point, 5 runs (8 atoms): from 8 s (240 k-points, light settings) to 25 s (616 k-points) on 4 vCPUs (Intel Xeon), summing to 77 s.", "r²SCAN relaxation, 2 runs (8 atoms): 7 s (240 k-points, 6 steps) and 7 s (616 k-points, 5 steps) on 16 vCPUs.", "r²SCAN single point with band energies (8 atoms, 288 k-points, bands at 272 k-points): 5 s on 16 vCPUs (AMD EPYC).", "Together these used 11 vCPU-minutes."]}}